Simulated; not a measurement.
{"formula": "Ca4AuIn3", "space_group": "P4/mmm", "property": "electric field gradients and quadrupole couplings", "method": {"name": "r²SCAN", "program": "dft", "known_error": "These runs use's own PAW data, which differ from the ground state's."}, "notes": ["The gradients are for atoms at rest. Vzz is the tensor's principal value of largest size. A coupling is the size of eQVzz/h, for the isotope's tabulated quadrupole moment Q (Stone, IAEA, INDC(NDS)-0833, 2021). A site's number counts its element's sites in the structure's order.", "Spin–orbit coupling is left out, which can move the gradients at and beside Au and In. In our tests it moved some heavy elements' by next to nothing, and Bi's in Bi₂Se₃ by over half."], "values": {"sites": {"Ca1": {"Vzz_1e21_V_per_m2": 0.13, "asymmetry": 0.0, "isotope": "43Ca", "quadrupole_coupling_size_MHz": 0.125, "highest_NQR_line_MHz": 0.027}, "Ca2": {"Vzz_1e21_V_per_m2": null}, "Au": {"Vzz_1e21_V_per_m2": -3.1, "asymmetry": 0.0, "Vzz_axis": "along c", "isotope": "197Au", "quadrupole_coupling_size_MHz": 41.0, "highest_NQR_line_MHz": 20.5}, "In1": {"Vzz_1e21_V_per_m2": null}, "In2": {"Vzz_1e21_V_per_m2": -3.53, "asymmetry": 0.0, "isotope": "115In", "quadrupole_coupling_size_MHz": 65.9, "highest_NQR_line_MHz": 11.0}}}, "structure": {"cell": {"a": 3.72, "c": 15.599}, "sites": [["Ca", "2g", 0, 0, 0.1116], ["Ca", "2g", 0, 0, 0.3727], ["Au", "1c", 0.5, 0.5, 0], ["In", "1d", 0.5, 0.5, 0.5], ["In", "2h", 0.5, 0.5, 0.244]], "relaxed_in": "r²SCAN", "starting_structure": "a calculated one from the Alexandria database"}, "ground_state": {"method": "r²SCAN", "program": "dft", "energy_above_hull_meV_per_atom": 23, "magnetic_order": "none"}, "notes_on_the_results": {"notes": ["In 10²¹ V/m², Vzz comes out as +0.02 (asymmetry 0.00) at Ca2 and +0.31 (asymmetry 0.00) at In1. That isn't given as a value, since it changes much with the k-points.", "By Löwdin's projections in the DFT code, Au's d orbitals hold 9.70 electrons, and dxy + dx²−y² − (dxz + dyz)/2 − dz² is 0.00, with z along the axis of Vzz. These counts move charge from anions to cations, so they compare only between sites with like neighbours, and to about 0.03 electron. A positive imbalance makes Vzz more positive, but uneven p orbitals, which aren't counted, often outweigh it.", "The gradient at Au is less sure than the known error says. Those of linear gold(I) were 11 to 38% too small, and those of square-planar gold(III) up to 1.9 mm/s off, most of all where the measured one is near zero.", "At Ca1 and In2, a coarser mesh of k-points may change the gradient by up to a quarter, or by 0.04 × 10²¹ V/m² where it is small."]}, "run_times": {"this_property": ["r²SCAN single point with electric field gradients (8 atoms, 1,936 k-points): 83 s on 4 vCPUs (Intel Xeon).", "r²SCAN single point with electric field gradients on a coarser k-mesh as a check (8 atoms, 864 k-points): 48 s on 4 vCPUs (Intel Xeon).", "r²SCAN single point (8 atoms, 392 k-points): 29 s on 4 vCPUs (AMD EPYC).", "Together these used 11 vCPU-minutes."]}}